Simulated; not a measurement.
{"formula": "La2YFeBi", "space_group": "P4/mmm", "property": "plasma frequency and Fermi velocity", "method": {"name": "r²SCAN+rVV10", "program": "The DFT code and BoltzTraP2 26.3.1", "known_error": "In our tests on 28 metals, its plasma frequencies missed the measured ones by 13% in the median and were mostly too high, most of all in the magnets Fe and FeSn, at 1.7 and 2.6 times the measured."}, "notes": ["BoltzTraP2 interpolated the bands from 935 irreducible k-points. The sums over the Fermi surface are at 300 K, without spin–orbit coupling. The plasma frequency is Drude's, unscreened. All electrons are taken to have one mean free path λ, which isn't calculated. Correlations that make electrons heavier are left out.", "The remaining notes are on the crystal's structure and ground state.", "r²SCAN puts the magnetic metals Cr, Fe and Co too low in energy beside many of their compounds, so one that has been made can seem unstable, most of all where that element is among its competing phases."], "structure": {"cell": {"a": 5.001, "c": 5.532}, "sites": [["La", "2e", 0, 0.5, 0.5], ["Y", "1a", 0, 0, 0], ["Fe", "1b", 0, 0, 0.5], ["Bi", "1c", 0.5, 0.5, 0]], "relaxed_in": "r²SCAN+rVV10", "starting_structure": "a calculated one from the Alexandria database"}, "values": {"plasma_frequency_eV": 4.4, "rms_fermi_velocity_1e5_m_per_s": 5.62, "resistivity_times_mean_free_path_1e-16_ohm_m2": 15.0, "lowest_plasma_frequency_eV": 3.72, "highest_plasma_frequency_eV": 4.71, "resistivity_times_mean_free_path_along_best_axis_1e-16_ohm_m2": 13.6, "resistivity_times_mean_free_path_along_worst_axis_1e-16_ohm_m2": 18.6}, "ground_state": {"method": "r²SCAN+rVV10", "program": "dft", "energy_above_hull_meV_per_atom": 189, "magnetic_order": "none"}, "notes_on_the_results": {"notes": ["The plasma frequency is 4.71 eV in the ab plane and 3.72 along c, with a root mean square of 4.40. On their own k-mesh, these sums have 0.65 states per eV and atom at the Fermi level.", "The resistivity times λ is 13.6 × 10⁻¹⁶ Ω m² in the ab plane and 18.6 along c, with a harmonic mean of 15.0."]}, "run_times": {"this_property": ["r²SCAN+rVV10 single point with band energies, 2 runs (5 atoms, 320 k-points): 16 s (bands at 147 k-points) and 25 s (bands at 70 k-points) on 4 vCPUs (Intel Xeon).", "r²SCAN+rVV10 single point with band energies, 5 runs (5 atoms, 320 k-points): from 7 s (bands at 360 k-points) to 25 s (bands at 935 k-points) on 16 vCPUs, summing to 75 s.", "BoltzTraP2, band interpolation and Boltzmann transport, 4 runs (5 atoms, 4 bands): from 5 s (360 irreducible k-points) to 9 s (935 irreducible k-points) on 4 vCPUs (AMD EPYC), summing to 26 s.", "Together these used 24 vCPU-minutes."]}}